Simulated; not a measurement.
{"formula": "Cd2Os2O7", "space_group": "Fd-3m", "property": "dielectric response", "method": {"name": "r²SCAN finite displacements for the vibrations and the Born charges, by forces and Berry phases, and HSE06 perturbation theory for the electronic permittivity, at 0 K, in its magnetic order and averaged over that order's domains", "program": "dft", "known_error": "In our tests of this method on magnetic insulators in which HSE06 gave a value, most of them with a U, the electronic permittivity was typically 5% from the measured one (12 crystals, whose mean errors reached 10%), and the static one typically 7% (15, many measured at room temperature, whose mean errors reached 21%), but no tested crystal had a moment on a 4d or 5d metal."}, "notes": ["Perturbation theory here doesn't take r²SCAN with spin, so the electronic permittivity is HSE06's, on the same structure.", "The indices and the reflectance, at normal incidence, hold well below the gap and above the vibrations, and the polarisability is by Clausius and Mossotti's relation.", "Tensors have x along a and y in the plane of a and b, and a Born tensor is that of the atom at its site's listed position, with a row for each direction of the field. An element's sites are numbered in the structure's order.", "The listed frequencies are harmonic, at Γ and transverse, with each degenerate set given once. Stability away from Γ wasn't calculated.", "The values leave out spin–orbit coupling.", "The remaining notes are on the crystal's structure and ground state.", "With spin–orbit coupling a gap in r²SCAN is usually too narrow, so it needn't be nearer the real one than the gap without.", "The magnetic orders were compared without spin–orbit coupling, which is strong on Os, and can change which is lowest.", "r²SCAN can choose the wrong magnetic order, or give one to a crystal that really has none."], "caution": "Some of these results are doubtful; see the notes after them.", "structure": {"origin_choice": 2, "cell": {"a": 10.196}, "sites": [["Cd", "16c", 0, 0, 0], ["Os", "16d", 0.5, 0.5, 0.5], ["O", "8a", 0.125, 0.125, 0.125], ["O", "48f", 0.4309, 0.125, 0.125]], "relaxed_in": "r²SCAN", "starting_structure": "a calculated one from the Materials Project"}, "values": {"static_permittivity": 23.1, "electronic_permittivity": 8.21, "ionic_permittivity": 14.9, "refractive_index": 2.87, "principal_refractive_indices": [2.865, 2.865, 2.865], "birefringence": 0.0, "reflectance_below_the_gap": 0.233, "electronic_polarisability_Å3_per_formula_unit": 22.3, "static_permittivity_tensor": [[23.1, 0, 0], [0, 23.1, 0], [0, 0, 23.1]], "electronic_permittivity_tensor": [[8.21, 0, 0], [0, 8.21, 0], [0, 0, 8.21]], "born_charges_e": [{"site": "Cd", "mean": 2.55, "tensor": [[2.55, 0.01, 0.01], [0.01, 2.55, 0.01], [0.01, 0.01, 2.55]]}, {"site": "Os", "mean": 7.94, "tensor": [[7.94, 0.38, 0.38], [0.38, 7.94, 0.38], [0.38, 0.38, 7.94]]}, {"site": "O1", "mean": -2.09}, {"site": "O2", "mean": -3.15, "tensor": [[-2.23, 0, 0], [0, -3.61, -2.32], [0, -2.32, -3.61]]}], "infrared_active_frequencies_cm-1": [89, 113, 212, 357, 382, 442, 597], "permittivity_that_each_adds": [1.18, 2.42, 1.86, 4.67, 0.29, 0.15, 4.31], "other_optical_frequencies_cm-1": [81, 88, 134, 175, 185, 214, 234, 264, 281, 305, 352, 395, 441, 452, 488, 656, 726, 803], "highest_polar_longitudinal_frequency_cm-1": 770}, "measured": ["The measured highest Raman-active phonon that isn't an LO mode is about 774 cm⁻¹, at 15 K, by Raman scattering, on a single crystal (Nguyen et al., Nature Communications, 2017).", "A measured frequency includes anharmonicity, which a harmonic one leaves out, and a mode that the measurement doesn't see can lie higher.", "Measured: highest zone-centre phonon 774.3 cm⁻¹ (cubic pyrochlore, single crystal, 15 K, Raman scattering)."], "ground_state": {"method": "r²SCAN", "program": "dft", "energy_above_hull_meV_per_atom": 0, "magnetic_order": "antiferromagnetic"}, "notes_on_the_results": {"notes": ["Of the 14.9 that the ions add to the mean permittivity, 4.67 comes from the vibration at 357 cm⁻¹ (kinetic energy 72% O and 21% Os), 4.31 from that at 597 cm⁻¹ (95% O) and 2.42 from that at 113 cm⁻¹ (91% Cd). The lowest vibration that adds 0.1 or more is at 89 cm⁻¹ (62% Cd and 30% Os), and adds 1.18. The polar vibrations' mean frequency, weighted by what each adds and taken over inverse squares, is 186 cm⁻¹.", "The lowest optical vibration's kinetic energy is 98% Cd, and the highest one's 100% O.", "Where the gap without exact exchange is narrow or closed, as it is here, HSE06's electronic permittivity can be far off.", "Whether it has a gap depends on its magnetic state, since it is a metal in at least one other that was tried.", "The structure's symmetry forbids piezoelectricity.", "For comparison, the crystal was relaxed again and calculated wholly in PBEsol, with a U of 2.5 eV on Os. Its volume there is 0.5% smaller. Its gap on the k-mesh is then 0.34 eV. That gives a mean electronic permittivity of 14.11 and a static one of 28.8, with the lowest vibration at 78 cm⁻¹. That relaxation, and any run in PBEsol with phonons or Berry phases, count in this record's times, but not in its values.", "The remaining notes are on the crystal's structure and ground state.", "In its magnetic order, a distortion shifts atoms by up to 0.07 Å, which is averaged out in the structure that is given.", "The ground state's band edges weren't searched for again with spin–orbit coupling, so its gap with that may be too wide.", "Without a U, the gap in r²SCAN of a compound with moments on an open d shell can be several times too narrow."]}, "run_times": {"this_property": ["r²SCAN finite-difference Γ-point phonons with their ground state (44 atoms, 72 k-points, spin-polarised): 19 min on 16 vCPUs (AMD EPYC).", "r²SCAN single point with Berry-phase polarisation, 18 runs (44 atoms, 100 k-points, spin-polarised): 41 s to 4.9 min each on 16 vCPUs, summing to 50 min.", "HSE06 single point (44 atoms, 3×3×3 k-mesh, spin-polarised): 3.9 min on 16 vCPUs (Intel Xeon).", "HSE06 DFPT permittivity and Born charges with their ground state (44 atoms, 3×3×3 k-mesh, further k-points of its own for the field's response, spin-polarised): 40 min on 32 vCPUs (Intel Xeon).", "PBEsol+U single point, 6 runs (44 atoms, 36 k-points, spin-polarised): 40 to 92 s each on 4 vCPUs (AMD EPYC), summing to 6.5 min.", "PBEsol+U single point, 2 runs (44 atoms, spin-polarised): 37 s (128 k-points) and 51 s (72 k-points) on 16 vCPUs.", "PBEsol+U search for the lowest filling of the orbitals (44 atoms, 4 k-points, spin-polarised, light settings): 19 s on 4 vCPUs (AMD EPYC).", "PBEsol+U relaxation (44 atoms, 36 k-points, spin-polarised, 9 steps): 48 s on 16 vCPUs (AMD EPYC).", "PBEsol+U single point with band energies, 2 runs (44 atoms, 72 k-points, spin-polarised): 33 s (bands at 8 k-points) and 87 s (bands at 48 k-points) on 16 vCPUs (AMD EPYC).", "PBEsol+U DFPT Γ-point phonons, permittivity and Born charges with their ground state (44 atoms, 72 k-points, further k-points of its own for the field's response, spin-polarised): 10 min on 16 vCPUs (AMD EPYC).", "Together these used 45 vCPU-hours."]}}